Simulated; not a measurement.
{"formula": "LiHBrCl", "space_group": "Cm", "property": "spin–orbit splittings at the band edges", "method": {"name": "r²SCAN with spin–orbit coupling", "program": "dft", "known_error": "In our tests on 11 semiconductors with no atom heavier than tellurium, r²SCAN's split-off energies were typically 5% under the measured ones (in Carrier and Wei, arXiv:cond-mat/0403409), while its gaps are usually too narrow, and its spin splittings have had only one test against measurement (Sakano et al., arXiv:1205.3005)."}, "notes": ["The bands, and so the gap, were made self-consistent with spin–orbit coupling, with no atom moved.", "The remaining notes are on the crystal's structure and ground state.", "The gap of a halide in r²SCAN+rVV10 is typically 25 to 35% too narrow, by our tests."], "values": {"r²SCAN_gap_without_the_coupling_eV": 5.66, "r²SCAN_gap_with_the_coupling_eV": 5.54, "valence_top_at": "Γ", "conduction_bottom_at": "Γ", "valence_split_off_energy_eV": 0.46, "valence_spin_splitting_meV": 0, "valence_spin_splitting_coefficient_α_eV_Å": "under 0.05", "conduction_spin_splitting_meV": 0, "conduction_spin_splitting_coefficient_α_eV_Å": "under 0.05"}, "structure": {"cell": {"a": 7.014, "b": 4.092, "c": 7.027, "beta": 120.37}, "sites": [["Li", "2a", 0, 0, 0], ["H", "2a", 0.2547, 0, 0.5388], ["Br", "2a", 0.2697, 0, 0.864], ["Cl", "2a", 0.3039, 0, 0.3802]], "relaxed_in": "r²SCAN+rVV10", "starting_structure": "a calculated one from the Alexandria database"}, "ground_state": {"method": "r²SCAN+rVV10", "program": "dft", "energy_above_hull_meV_per_atom": 40, "magnetic_order": "none"}, "notes_on_the_results": {"notes": ["Without the coupling, the valence edge at Γ has three levels within 200 meV. With it, the second pair of levels there lies 137 meV lower than the first, and the third 547 meV lower. That fits one threefold level which the crystal field has split, with a split-off energy of 456 meV, though the levels' orbitals weren't examined.", "Without the coupling, the conduction edge isn't a threefold level that lies clear of the other bands, so it gets no split-off energy.", "Spins at the valence edge: the band's two branches lie within 1 meV of each other. Near Γ they have no splitting that is linear in k, or one with a coefficient under 0.05 eV Å. The fit gives about 0.044, which is too small to be resolved here.", "Spins at the conduction edge: the band's two branches lie within 1 meV of each other. Near Γ they have no splitting that is linear in k, or one with a coefficient under 0.05 eV Å. The fit gives about 0.008, which is too small to be resolved here."]}, "run_times": {"this_property": ["r²SCAN single point, 2 runs (4 atoms): 8 s (120 k-points) and 13 s (459 k-points) on 4 vCPUs (Intel Xeon).", "r²SCAN single point with band energies, 2 runs (4 atoms, 120 k-points): 6 s (bands at 5 k-points) and 11 s (bands at 179 k-points) on 4 vCPUs (Intel Xeon).", "r²SCAN+SOC single point with band energies (4 atoms, 120 k-points, with a search for the band edges over many further k-points): 9 s on 16 vCPUs (Intel Xeon).", "Together these used 4.9 vCPU-minutes."]}}